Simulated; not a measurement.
{"formula": "SbSI", "space_group": "Pnma", "property": "the elastic constants, and the bulk, shear and Young's moduli", "method": {"name": "small strains, starting from the crystal as relaxed in AM05", "program": "VASP 6.6.1", "run_in": "AM05", "as_run": ["VASP strained the relaxed crystal, in AM05."], "by_quantity": ["bulk modulus: AM05, Hill's mean"], "in_general": "The cell is strained slightly along each independent direction, its atoms are relaxed, and the elastic constants are read from the stresses, in the ground state's own method and magnetic order. The moduli are Hill's means for a dense polycrystal at 0 K. They say how a perfect crystal gives at first, and nothing of when it yields or breaks. Our DFT code, VASP or ABINIT gives the forces and stresses, and our own scripts fit the constants to them. Outside our DFT code they also relax the atoms, and they correct VASP's stress for its cutoff.", "caveats": ["The moduli of chains, molecules or separate atoms can depend strongly on how dispersion forces are treated. In our tests on seven such crystals, rVV10 multiplied r²SCAN's bulk modulus by 1.0 to 2.1, most in a noble gas and least in those with hydrogen bonds."]}, "notes": ["VASP strained the relaxed crystal, in AM05.", "The moduli of chains, molecules or separate atoms can depend strongly on how dispersion forces are treated. In our tests on seven such crystals, rVV10 multiplied r²SCAN's bulk modulus by 1.0 to 2.1, most in a noble gas and least in those with hydrogen bonds."], "caution": "Some of these results are doubtful; see the notes after them.", "values": {"bulk_modulus_in_GPa": 6, "shear_modulus_in_GPa": 5, "Young's_modulus_in_GPa": 12}, "structure": {"cell": {"a": 8.785, "b": 4.048, "c": 10.87}, "sites": [["Sb", "4c", 0.0997, 0.25, 0.1248], ["S", "4c", 0.3426, 0.25, 0.4692], ["I", "4c", 0.0397, 0.25, 0.6916]], "relaxed_in": "AM05", "starting_structure": "a measured one from the Crystallography Open Database"}, "notes_on_the_results": {"notes": ["Elastic constants in GPa (atoms relaxed under strains of about 1%, x along a and y in the plane of a and b): C₁₁ = 9.7, C₁₂ = 0.9, C₁₃ = 1.0, C₂₂ = 50.4, C₂₃ = 2.2, C₃₃ = 4.8, C₄₄ = 5.8, C₅₅ = 5.5, C₆₆ = 2.2.", "A polycrystal, by Hill's mean: bulk modulus 5.8 GPa, shear modulus 5.3 GPa, Young's modulus 12.2 GPa, Poisson's ratio 0.15. The crystal is so anisotropic that the mean is only a rough guide, since Reuss's and Voigt's bounds put the bulk modulus between 3.6 and 8.1 GPa and the shear modulus between 3.8 and 6.8 GPa."]}, "run_times": {"this_calculation": ["The learned potential PET-OMat, finite-difference Hessian to precondition DFT's relaxation, 7 runs (12 atoms): 10 to 13 s each on 4 vCPUs (AMD EPYC), summing to 83 s.", "VASP, AM05 relaxation in a fixed cell for the elastic constants, 7 runs (12 atoms, 60 k-points): from 2.2 min (2 steps) to 4.6 min (4 steps) on 16 vCPUs, summing to 24 min.", "Together these used 6.4 vCPU-hours."]}}